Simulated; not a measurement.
{"formula": "ScGe3", "space_group": "Cmcm", "property": "phonon spectrum", "method": {"name": "harmonic phonons by finite displacements in r²SCAN", "program": "The DFT code for the forces and phonopy 4.13 for the interpolation, with our own scripts for the force constants and sums", "known_error": "In our tests on crystals that r²SCAN makes metals without moments, the entropy at 298 K was typically 2% from the measured one and at worst 13% too low (13 crystals), the highest optical frequency at Γ, without any longitudinal shift, typically 4% and at worst 14% (14), and the zone's boundary wasn't tested."}, "notes": ["The force constants are from frozen waves at 13 distinct wavevectors, on a superlattice that is at least 10 Å across.", "The electrons are smeared by 0.15 eV, which weakens any anomaly that comes from the Fermi surface.", "The sums over the modes are given whether or not the crystal survives to each temperature, and leave out anharmonicity, thermal expansion and the electrons' part.", "The k-points can move a metal's low modes far: in our tests a denser mesh raised one by half in one metal, and made a large imaginary one real in another.", "An instability that the Fermi surface causes between the calculated wavevectors could be missed, as could a weak one to a uniform strain.", "The Debye temperature is that of a Debye spectrum with the same mean frequency, and can lie far from the usual one, which rests on the sound waves.", "The dispersion's lines are in the reciprocal axes of the conventional cell, and run from Γ up to the wave that doubles the primitive cell. A point with * is interpolated, which is least sure for the lowest branches, and can make a real mode imaginary.", "Wavevectors q are in the reciprocal axes of the conventional cell. After ≡ comes the shortest equivalent one."], "values": {"has_imaginary_modes": false, "highest_frequency_cm-1": 261, "optical_frequencies_at_gamma_cm-1": [70, 70, 78, 81, 110, 113, 117, 133, 140, 141, 142, 175, 178, 204, 207, 218, 228, 229, 250, 255, 261], "frequencies_at_zone_boundary_cm-1": {"q = (1, 0, 0) ≡ (0, 1, 0)": [45, 49, 51, 52, 70, 82, 84, 88, 105, 115, 125, 131, 143, 153, 175, 175, 193, 216, 227, 228, 230, 250, 255, 258], "q = (1/2, 1/2, 1/2)": [70, 70, 101, 101, 105, 105, 109, 109, 120, 120, 130, 130, 164, 164, 175, 175, 215, 215, 225, 225, 237, 237, 254, 254], "q = (1/2, 1/2, 0)": [80, 100, 106, 127, 127, 135, 136, 141, 141, 141, 144, 154, 170, 170, 196, 208, 208, 215, 222, 225, 228, 229, 245, 247], "q = (1, 0, 1/2) ≡ (0, 1, 1/2)": [97, 97, 109, 109, 128, 128, 141, 141, 144, 144, 150, 150, 155, 155, 201, 201, 207, 207, 228, 228, 231, 231, 249, 249], "q = (0, 0, 1/2)": [103, 103, 106, 106, 128, 128, 142, 142, 144, 144, 150, 150, 156, 156, 197, 197, 216, 216, 231, 231, 232, 232, 244, 244]}, "dispersion_cm-1": {"(ζ, 0, 0)": {"ζ = 0": [0, 0, 0, 70, 70, 78, 81, 110, 113, 117, 133, 141, 141, 142, 175, 178, 204, 207, 218, 228, 229, 250, 255, 261], "ζ = 1/4*": [60, 81, 91, 98, 101, 104, 107, 115, 118, 145, 146, 146, 147, 154, 191, 195, 202, 210, 216, 222, 236, 236, 249, 259], "ζ = 1/2": [81, 102, 105, 127, 127, 135, 137, 140, 141, 142, 144, 154, 169, 170, 196, 206, 209, 215, 222, 223, 228, 229, 246, 246], "ζ = 3/4*": [69, 78, 90, 92, 100, 110, 111, 117, 126, 136, 139, 147, 153, 155, 188, 195, 195, 217, 222, 224, 229, 243, 249, 255], "ζ = 1": [45, 49, 51, 52, 70, 82, 84, 88, 105, 115, 125, 131, 143, 153, 175, 175, 193, 216, 227, 228, 230, 250, 255, 258]}, "(0, ζ, 0)": {"ζ = 0": [0, 0, 0, 70, 70, 78, 81, 110, 113, 117, 133, 141, 141, 142, 175, 178, 204, 207, 218, 228, 229, 250, 255, 261], "ζ = 1/4*": [13, 14, 21, 68, 69, 79, 81, 110, 111, 117, 132, 135, 142, 146, 175, 178, 200, 212, 218, 227, 229, 250, 255, 260], "ζ = 1/2": [26, 27, 42, 64, 65, 80, 83, 105, 108, 116, 130, 132, 142, 150, 175, 177, 196, 216, 220, 227, 229, 250, 255, 259], "ζ = 3/4*": [37, 39, 58, 58, 60, 81, 84, 95, 106, 115, 126, 132, 143, 152, 175, 176, 194, 216, 225, 227, 229, 250, 255, 258], "ζ = 1": [45, 49, 51, 52, 70, 82, 84, 88, 105, 115, 125, 131, 143, 153, 175, 175, 193, 216, 227, 228, 230, 250, 255, 258]}, "(0, 0, ζ)": {"ζ = 0": [0, 0, 0, 70, 70, 78, 81, 110, 113, 117, 133, 141, 141, 142, 175, 178, 204, 207, 218, 228, 229, 250, 255, 261], "ζ = 1/8*": [32, 44, 58, 79, 81, 85, 91, 107, 117, 118, 137, 143, 145, 149, 177, 180, 199, 207, 220, 228, 228, 246, 252, 260], "ζ = 1/4*": [61, 83, 91, 99, 100, 104, 115, 115, 120, 134, 146, 150, 151, 159, 164, 191, 205, 207, 226, 226, 227, 238, 247, 256], "ζ = 3/8*": [85, 97, 108, 113, 120, 121, 125, 132, 135, 145, 151, 151, 155, 161, 175, 204, 206, 219, 224, 229, 234, 235, 240, 251], "ζ = 1/2": [103, 103, 106, 106, 128, 128, 142, 142, 144, 144, 150, 150, 156, 156, 197, 197, 216, 216, 231, 231, 232, 232, 244, 244]}}, "density_of_states": {"bin_width_cm-1": 20, "percent_of_modes": [0, 0, 1, 4, 10, 13, 15, 13, 5, 7, 9, 13, 11, 0]}, "mean_frequency_cm-1": 162, "mean_frequency_by_element_cm-1": {"Sc": 204, "Ge": 148}, "debye_temperature_of_the_mean_frequency_K": 310, "widest_gap_cm-1": 0, "zero_point_energy_meV_per_atom": 30.1, "vibrational_free_energy_meV_per_atom": {"50 K": 30, "100 K": 26, "200 K": 7, "298 K": -22, "600 K": -157, "1000 K": -394}, "vibrational_entropy_J_per_K_mol_atoms": {"50 K": 2.8, "100 K": 10.8, "200 K": 24.4, "298 K": 33.5, "600 K": 50.5, "1000 K": 63.1}, "isochoric_heat_capacity_J_per_K_mol_atoms": {"50 K": 6.9, "100 K": 16.2, "200 K": 22.1, "298 K": 23.6, "600 K": 24.6, "1000 K": 24.8}, "isochoric_specific_heat_at_298_K_J_per_g_K": 0.359, "mean_on_site_force_constant_N_per_m": {"Sc": 115, "Ge": 105}, "rms_displacement_along_one_axis_at_298_K_Å": {"Sc": 0.076, "Ge": 0.085}, "rms_displacement_along_one_axis_at_0_K_Å": {"Sc": 0.045, "Ge": 0.043}, "rms_displacement_by_axis_at_298_K_Å": {"Sc": {"a": 0.075, "b": 0.077, "c": 0.077}, "Ge": {"a": 0.086, "b": 0.086, "c": 0.083}}}, "structure": {"cell": {"a": 3.878, "b": 19.889, "c": 3.831}, "sites": [["Sc", "4c", 0, 0.0812, 0.25], ["Ge", "4c", 0, 0.4585, 0.25], ["Ge", "4c", 0, 0.6865, 0.25], ["Ge", "4c", 0, 0.812, 0.25]], "relaxed_in": "r²SCAN", "starting_structure": "a calculated one from the Alexandria database"}, "ground_state": {"method": "r²SCAN", "program": "dft", "energy_above_hull_meV_per_atom": 63, "magnetic_order": "none"}, "notes_on_the_results": {"notes": ["The zone's boundary is listed only where a wave doubles the cell. The softest mode there has 95% of its kinetic energy on Ge, and moves the atoms mostly along a. Ge moves furthest.", "The spectrum has no gap wider than 6 cm⁻¹."]}, "run_times": {"this_property": ["r²SCAN single point (8 atoms, 768 k-points): 49 s on 4 vCPUs (Intel Xeon).", "r²SCAN single point, 73 runs: from 14 s (8 atoms, 768 k-points) to 13 min (64 atoms, 96 k-points) on 16 vCPUs, summing to 4.3 h.", "phonopy, phonon spectrum and thermal properties from given force constants (8 atoms): 2 s on 4 vCPUs (AMD EPYC).", "phonopy, phonon density of states from given force constants (8 atoms): 2 s on 4 vCPUs (AMD EPYC).", "phonopy, phonon dispersion from given force constants (8 atoms): 2 s on 4 vCPUs (AMD EPYC).", "Together these used 68 vCPU-hours."]}}